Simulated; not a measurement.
{"material": "amorphous La₆₃Al₁₉Hf₉Y₉ oxynitride with 32% N", "family": "amorphous high-κ oxides", "design": {"base": "La", "second": "Al", "second_percent": 19, "third": "Y", "third_percent": 9, "fourth": "Hf", "fourth_percent": 9, "nitrogen": 32}, "nominal_atomic_percent": {"Al": 8.15, "Hf": 3.86, "La": 27.02, "N": 18.28, "O": 38.84, "Y": 3.86}, "method": "One cell of this glass, which learned potentials quenched from the melt and DFT then relaxed. One cell's values scatter about the glass's. Springs kept the hot anions from pairing. So fast a quench leaves more disorder than a real glass has, and the composition may really crystallise or unmix. VASP then calculated the cells in r²SCAN+rVV10 at one k-point, without spin. A learned potential proposes how the ions follow a strain or a field, and directions in which it slides are pinned. That can leave one cell's modulus a fifth too high. The moduli are Voigt's averages, an upper bound. Neighbours are counted within 1.32 times the cation's usual distance to its three nearest anions, and their means are over the cations. The mean bond length averages each kind of bond's median. The formation energy is from the elements' crystals and molecules, with no correction. The electrons' responses are plain r²SCAN's. The spectrum is of independent electrons on a finer mesh, with the empty bands raised by HSE06's shift. Tauc's line is fitted where α is 30,000 to 200,000 per cm, and no gap is given where it ends well below the cells' lowest transitions. The index is at 633 nm, from ε∞ in a finite field, with that spectrum's dispersion.", "check_against_measurements": {"summary": "Against measurements on dense films and bulk glasses of oxides and oxynitrides, this method's mean error, and its root-mean-square error in a change, were: density 1% low and 5% (45 cases); Young's modulus 18% low and 21% (29 cases); index 1% high and 3% (34 cases); dielectric constant κ 3% low and 37% (76 cases); Tauc gap 13% low and 23% (31 cases, and 1 with no value). Over amorphous materials of all sorts, they were 1% high and 2% for 50 bond lengths, and 1% high and 13% for 53 coordination numbers. No formation energy or thermal conductivity was compared.", "properties": {"density": {"bar": "met", "least_change_taken_as_resolved": "12%"}, "Young's modulus": {"bar": "missed, with an error in a change of 21% (23% among films), against a bar of 11% and 64% for predicting no change", "least_change_taken_as_resolved": "26%"}, "refractive index": {"bar": "missed, with an error in a change of 4.1% among films, against a bar of 3.5% and 19% for predicting no change", "least_change_taken_as_resolved": "7%"}, "dielectric constant κ": {"bar": "missed, with an error in a change of 37% (45% among films), against a bar of 15% and 90% for predicting no change", "least_change_taken_as_resolved": "57%"}, "Tauc gap": {"bar": "missed, with an error in a change of 23%, against a bar of 9% and 39% for predicting no change", "least_change_taken_as_resolved": "26%"}, "mean bond length": {"bar": "missed, with an error in a change of 2.7% among films, against a bar of 2% and 22% for predicting no change", "least_change_taken_as_resolved": "4%"}, "mean coordination number": {"bar": "missed, with an error in a change of 13% (15% among films), against a bar of 10% and 69% for predicting no change", "least_change_taken_as_resolved": "17%"}}}, "known_limit": "In the comparison with measurements, five of nine films with much La or Zr had a calculated κ of 1.6 to 1.8 times the measured one, though two of LaLuO₃ had a third too little. So a rise in κ that comes from adding either may not be real.", "atoms_in_the_cell": {"Al": 8, "Hf": 4, "La": 26, "N": 18, "O": 38, "Y": 4}, "density_g_per_cm3": 6.043, "youngs_modulus_gpa": 84.53, "mean_coordination": 5.69, "mean_bond_length_angstrom": 2.376, "formation_energy_ev_per_atom": -2.887, "bulk_modulus_gpa": 87.692, "shear_modulus_gpa": 31.557, "failures": [], "structure_from_the_learned_potential": {"cubic_cell_side_angstrom": 11.653, "positions_angstrom": {"Al": [[8.737, 2.479, 2.302], [3.372, 3.577, 9.594], [11.407, 7.065, 11.454], [9.477, 3.694, 7.407], [2.735, 3.819, 6.767], [4.814, 0.342, 6.57], [4.076, 8.273, 3.558], [8.421, 2.97, 10.311]], "Hf": [[8.334, 8.824, 10.859], [11.234, 0.099, 3.344], [5.443, 8.585, 9.361], [5.371, 3.007, 4.141]], "La": [[7.695, 10.808, 1.909], [10.318, 0.832, 0.078], [0.3, 6.68, 6.197], [6.333, 5.381, 10.131], [9.357, 5.157, 1.087], [0.147, 4.011, 9.526], [9.817, 0.531, 7.927], [8.196, 4.976, 4.873], [5.045, 6.174, 6.208], [4.19, 9.894, 0.784], [3.161, 9.358, 6.142], [7.032, 8.959, 6.141], [11.08, 3.048, 4.872], [0.118, 9.047, 9.155], [1.966, 2.923, 1.069], [2.982, 0.437, 3.427], [6.25, 6.683, 2.143], [8.017, 0.844, 4.946], [1.054, 8.606, 2.749], [2.512, 0.54, 10.144], [6.436, 0.217, 10.024], [1.219, 1.089, 6.927], [2.919, 5.173, 3.872], [2.659, 6.712, 8.833], [6.094, 2.875, 7.627], [5.836, 2.726, 0.873]], "N": [[10.762, 0.473, 5.327], [10.039, 7.85, 10.401], [5.113, 0.969, 8.244], [7.056, 2.513, 3.103], [2.294, 2.844, 8.281], [3.996, 7.602, 1.868], [0.468, 11.442, 8.736], [9.424, 0.81, 2.548], [7.689, 8.52, 1.123], [4.61, 8.008, 7.661], [10.139, 5.0, 6.206], [3.963, 2.71, 2.754], [8.311, 2.648, 6.39], [6.667, 4.957, 0.661], [1.406, 7.822, 11.012], [2.626, 7.564, 4.509], [8.901, 2.806, 0.463], [8.958, 4.335, 9.119]], "O": [[1.979, 5.082, 1.902], [9.688, 3.785, 3.113], [4.545, 7.159, 10.504], [8.502, 10.801, 6.656], [2.655, 11.576, 0.796], [8.911, 1.34, 9.791], [11.061, 8.092, 4.408], [7.322, 7.378, 9.619], [6.654, 2.816, 10.122], [0.81, 1.599, 2.804], [8.738, 10.763, 11.446], [1.636, 3.42, 5.381], [0.661, 2.001, 11.042], [4.359, 3.718, 5.976], [0.095, 6.152, 8.512], [4.425, 10.189, 10.115], [3.735, 2.481, 10.966], [5.908, 0.04, 0.733], [10.23, 8.343, 7.256], [3.135, 0.208, 5.931], [4.588, 4.569, 8.733], [11.216, 5.271, 11.384], [2.404, 4.795, 10.466], [8.467, 9.676, 4.196], [2.565, 5.586, 6.743], [1.586, 8.393, 7.489], [10.936, 2.617, 7.559], [5.379, 10.391, 6.204], [7.34, 6.435, 6.664], [5.52, 5.07, 4.025], [11.0, 7.221, 1.55], [3.997, 10.038, 3.253], [7.126, 9.808, 9.343], [10.836, 10.062, 2.272], [5.676, 1.404, 5.418], [8.43, 6.345, 3.079], [5.532, 7.918, 4.53], [1.228, 10.588, 4.007]], "Y": [[10.255, 9.763, 5.594], [2.857, 6.45, 0.351], [9.466, 8.217, 2.735], [9.309, 6.599, 8.43]]}}, "structure_relaxed_by_dft": {"cubic_cell_side_angstrom": 11.652, "positions_angstrom": {"Al": [[8.739, 2.481, 2.292], [3.366, 3.568, 9.592], [11.412, 7.06, 11.453], [9.452, 3.693, 7.412], [2.728, 3.84, 6.751], [4.819, 0.338, 6.545], [4.066, 8.265, 3.578], [8.419, 2.969, 10.299]], "Hf": [[8.315, 8.812, 10.849], [11.242, 0.105, 3.337], [5.44, 8.585, 9.383], [5.385, 3.012, 4.132]], "La": [[7.701, 10.825, 1.902], [10.328, 0.82, 0.072], [0.308, 6.675, 6.195], [6.322, 5.377, 10.128], [9.359, 5.154, 1.075], [0.139, 4.003, 9.524], [9.824, 0.517, 7.92], [8.211, 5.007, 4.857], [5.068, 6.158, 6.256], [4.204, 9.864, 0.794], [3.148, 9.354, 6.145], [7.037, 8.971, 6.184], [11.059, 3.054, 4.891], [0.105, 9.029, 9.154], [1.982, 2.933, 1.068], [2.993, 0.44, 3.442], [6.249, 6.691, 2.145], [8.012, 0.84, 4.933], [1.074, 8.61, 2.753], [2.526, 0.511, 10.157], [6.454, 0.212, 10.021], [1.232, 1.1, 6.934], [2.943, 5.204, 3.875], [2.643, 6.695, 8.845], [6.077, 2.878, 7.629], [5.854, 2.701, 0.869]], "N": [[10.746, 0.486, 5.322], [10.021, 7.828, 10.418], [5.129, 0.965, 8.217], [7.065, 2.496, 3.091], [2.281, 2.866, 8.268], [3.965, 7.568, 1.904], [0.489, 11.417, 8.715], [9.44, 0.822, 2.542], [7.642, 8.534, 1.109], [4.61, 8.003, 7.69], [10.137, 5.004, 6.231], [3.976, 2.722, 2.743], [8.288, 2.659, 6.383], [6.614, 4.963, 0.657], [1.41, 7.801, 10.992], [2.598, 7.584, 4.522], [8.878, 2.809, 0.456], [8.956, 4.338, 9.127]], "O": [[1.974, 5.086, 1.93], [9.693, 3.786, 3.104], [4.539, 7.185, 10.544], [8.509, 10.797, 6.651], [2.667, 11.554, 0.804], [8.917, 1.349, 9.782], [11.049, 8.075, 4.392], [7.304, 7.379, 9.612], [6.651, 2.819, 10.097], [0.832, 1.591, 2.81], [8.733, 10.754, 11.42], [1.618, 3.489, 5.363], [0.652, 1.993, 11.056], [4.346, 3.718, 5.964], [0.108, 6.162, 8.526], [4.435, 10.207, 10.135], [3.746, 2.456, 10.947], [5.911, 0.042, 0.723], [10.231, 8.333, 7.242], [3.14, 0.211, 5.938], [4.566, 4.586, 8.737], [11.219, 5.269, 11.391], [2.41, 4.762, 10.509], [8.485, 9.677, 4.187], [2.579, 5.606, 6.745], [1.581, 8.389, 7.494], [10.909, 2.612, 7.57], [5.382, 10.392, 6.18], [7.37, 6.455, 6.684], [5.613, 5.071, 4.074], [11.018, 7.224, 1.544], [3.982, 10.025, 3.252], [7.126, 9.807, 9.304], [10.832, 10.074, 2.252], [5.654, 1.39, 5.374], [8.448, 6.359, 3.045], [5.506, 7.914, 4.559], [1.208, 10.584, 4.045]], "Y": [[10.266, 9.761, 5.575], [2.85, 6.439, 0.359], [9.48, 8.234, 2.708], [9.292, 6.583, 8.401]]}}, "run_times": ["melt and quench on the learned potential PET-MAD-S 1.6, 6 runs (98 to 100 atoms): 4,532 to 5,282 s each on 4 vCPUs (Intel Xeon).", "r²SCAN+rVV10 relaxation in VASP, 6 runs (98 to 100 atoms): 816 to 1,922 s each on 16 vCPUs (AMD EPYC).", "r²SCAN response to a field in VASP, 4 runs (98 to 100 atoms): 2,264 to 3,148 s each on 16 vCPUs (AMD EPYC, Intel Xeon).", "r²SCAN+rVV10 force constants in VASP, 4 runs (98 to 100 atoms): 955 to 1,186 s each on 16 vCPUs (AMD EPYC, Intel Xeon).", "r²SCAN+rVV10 elastic constants in VASP, 6 runs (98 to 100 atoms): 1,388 to 4,573 s each on 16 vCPUs (AMD EPYC, Intel Xeon).", "HSE06 levels in VASP, 4 runs (98 to 100 atoms): 335 to 516 s each on 16 vCPUs (AMD EPYC, Intel Xeon).", "r²SCAN optical spectrum in VASP, 4 runs (98 to 100 atoms): 1,047 to 1,816 s each on 16 vCPUs (AMD EPYC, Intel Xeon)."]}